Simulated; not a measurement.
{"formula": "Ir2CuSi", "space_group": "Fm-3m", "property": "optical response and colour of a metal", "method": {"name": "r²SCAN", "program": "dft", "known_error": "In our tests on 21 metals, its reflectance near 633 nm missed the measured one by 4 percentage points in the median, but by 19 to 28 in copper, TiN and AuAl₂, and in an earlier test by 38 in VN."}, "notes": ["The spectrum is that of independent particles, without local fields or spin–orbit coupling. The free electrons' damping isn't calculated, but taken as 0.1 eV. The transitions between bands are smeared by 0.1 eV, and their lifetimes, which would smooth peaks and dips, are left out.", "A reflectance is a flat surface's at normal incidence, and the colour is that of its mirror reflection in daylight. They and ε are means over polarisations. The film is free-standing and has that mean ε, and the sunlight is AM1.5G. The sphere is far smaller than the wavelength, and a value for a range is a mean over photon energy.", "r²SCAN puts the filled d bands of Cu too high, so any transitions from them begin too low, in a true metal by some tenths of an eV.", "The lowest plasmon is taken as the first energy at which ε₁ rises through zero with an ε₂ under 2, or under 5 if that zero is sharp. The strongest peak of energy loss can lie far higher. Over 8 eV ε₁ often grazes zero, so the plasmon can be many eV wide, and another zero could have counted. Its energy hasn't been tested against measurement."], "values": {"unscreened_plasma_energy_of_free_electrons_eV": 6.19, "lowest_plasmon_eV": 20.7, "interband_onset_eV": null, "reflectance_percent": {"450 nm": 51, "550 nm": 50, "633 nm": 51, "650 nm": 52}, "permittivity_at_633_nm": {"ε1": 1.2, "ε2": 18}, "interband_ε2": {"0.5 eV": 15, "0.75 eV": 16, "1 eV": 14, "1.25 eV": 15, "1.5 eV": 20, "2 eV": 17, "3 eV": 10, "5 eV": 9.8}, "colour_CIELAB": {"L*": 76, "a*": -1, "b*": 0, "C*": 1}, "sunlight_absorbed_by_an_opaque_piece_percent": 43, "daylight_through_a_10_nm_film_percent": 25, "absorption_of_a_small_sphere_in_water_um2_per_um3": {"400 to 700 nm": 17, "700 to 1350 nm": 6.8}, "mean_interband_ε2_from_800_to_2500_nm": 16}, "structure": {"cell": {"a": 5.88}, "sites": [["Ir", "8c", 0.25, 0.25, 0.25], ["Cu", "4a", 0, 0, 0], ["Si", "4b", 0.5, 0.5, 0.5]], "relaxed_in": "r²SCAN", "starting_structure": "a calculated one from the Alexandria database"}, "ground_state": {"method": "r²SCAN", "program": "dft", "energy_above_hull_meV_per_atom": 67, "magnetic_order": "none"}, "notes_on_the_results": {"notes": ["The mean ε₁ first rises through zero at 1.29 eV, but with an ε₂ of 18 that is too damped to count as a plasmon. The lowest zero that is sharp, or has little loss, is the plasmon at 20.70 eV.", "Up to 8 eV, the mean ε₂ of the transitions between bands has local peaks of 22 at 1.6 eV, 11 at 4.8 eV and 11 at 7.2 eV. It is already over 1 at 0.3 eV, the lowest energy that is looked at, so no onset is given. A clear window, in which it stays under 1 just above the plasmon, is looked for only where the plasmon lies under 5 eV.", "The absorption of a small sphere of it in water has no strong, clear peak between 0.5 and 5 eV, but rises to 43 μm² per μm³ by 5 eV. The sphere's plasmon needs ε₁ near −3.5 and a small ε₂."]}, "run_times": {"this_property": ["r²SCAN single point with independent-particle optics (4 atoms, 11×11×11 k-mesh, 56 bands, k·p interpolation between the k-points): 21 s on 4 vCPUs (AMD EPYC)."]}}